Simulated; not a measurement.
{"formula": "SnS", "space_group": "Pnma", "property": "relaxed structure and ground state", "method": {"name": "rVV10", "program": "VASP 6.6.1", "in_general": "The crystal is relaxed with density functional theory in VASP, a plane-wave PAW code, using rVV10, a nonlocal van der Waals functional, with spin. DFT starts from a learned potential's guess (PET-MAD or PET-OMat) where that lies near the starting structure, and from the starting structure too where the guess goes far. A few collinear magnetic orders are tried wherever a moment survives, and the relaxation keeps the starting symmetry unless such an order lowers it. All this is at 0 K, for perfectly ordered crystals, without zero-point energy, spin–orbit coupling or a Hubbard U. VASP gives the energies, forces and stresses, and our own optimiser moves the atoms and the cell, with the stress corrected for the finite cutoff."}, "values": {"volume_Å3_per_atom": 25.89, "density_g_per_cm3": 4.84, "formation_energy_eV_per_atom": -0.553, "band_gap_eV": 0.95, "least_direct_gap_eV": 1.06, "magnetic_order": "none"}, "structure": {"cell": {"a": 11.468, "b": 4.06, "c": 4.448}, "sites": [["Sn", "4c", 0.1206, 0.25, 0.1338], ["S", "4c", 0.3514, 0.25, 0.03]], "relaxed_in": "rVV10", "starting_structure": "a measured one from the Crystallography Open Database", "before_relaxation": {"space_group": "Pnma", "cell": {"a": 11.2, "b": 3.987, "c": 4.334}, "sites": [["Sn", "4c", 0.1194, 0.25, 0.1198], ["S", "4c", 0.3508, 0.25, 0.0207]]}}, "measured": ["Measured at an unlisted temperature: a = 11.200 Å, b = 3.987 Å and c = 4.334 Å (Zeitschrift für Kristallographie 148, 295, 1978; COD 8104281). The relaxed volume is 7.0% larger. In the measured cell, the relaxed fractional coordinates put every atom within 0.07 Å of its measured place."], "notes_on_the_results": {"notes": ["Relaxed SnS: space group Pnma, 8 atoms in the primitive cell, 25.89 Å³ per atom, 4.84 g/cm³", "Neighbours: Sn has 3 S (1 at 2.69 and 2 at 2.71 Å) [SnS₃ trigonal pyramid]. S has 3 Sn (1 at 2.69 and 2 at 2.71 Å). The shortest Sn–Sn distance is 3.63 Å.", "The strongest bonds, judged by their lengths, form layers, and the shortest contact between those is Sn–S at 3.43 Å.", "Formation energy: −0.553 eV per atom, from grey Sn (space group Fd-3m) and orthorhombic S₈ (space group Fddd).", "Magnetism: no moments survive from a start with parallel spins.", "Band gap (rVV10): 0.95 eV, indirect, from a point near k = (0.05, 0, 0.45) to a point near k = (0, 0.34, 0). The least direct gap is 1.06 eV, at a point near k = (0, 0.33, 0). Here k is in the reciprocal axes of the conventional cell."]}, "run_times": {"this_calculation": ["VASP, rVV10 single point (8 atoms, 24 k-points, spin-polarised, light settings): 35 s on 16 vCPUs (Intel Xeon).", "The learned potential PET-OMat, finite-difference Hessian to precondition DFT's relaxation, 2 runs (8 atoms): 13 s each on 4 vCPUs (Intel Xeon).", "VASP, rVV10 relaxation, 2 runs (8 atoms): 2.5 min (24 k-points, 6 steps) and 3.3 min (100 k-points, 5 steps) on 16 vCPUs (Intel Xeon).", "VASP, rVV10 single point with band energies (8 atoms, 50 k-points, bands at 193 k-points): 2.7 min on 16 vCPUs (Intel Xeon).", "Together these used 2.4 vCPU-hours."]}}